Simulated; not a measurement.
{"formula": "Na2TlBr5", "space_group": "Cmcm", "property": "Bader charges", "method": {"name": "r²SCAN+rVV10, with Bader's analysis of the density", "program": "our DFT code", "known_error": "In our tests on over 100 crystals, our DFT code's and VASP's mean charges of an element differed by 0.01 e in the median, and by about 0.3 e at most, in perchlorates, where our DFT code's match a calculation with all the electrons."}, "notes": ["Sites are numbered by element in the order of the structure's list, and are given only where an element's atoms differ by 0.05 e or more.", "A Bader charge is not an oxidation state: in a salt it's usually smaller, and in an alloy it also counts how the atoms share the space.", "Our own script averages the atoms' charges, and gives any maximum of the density on a bond between two like atoms of a non-metal or metalloid to those atoms.", "The values leave out spin–orbit coupling."], "caution": "The crystal's structure or ground state is in some doubt; see the notes after the results.", "values": {"mean_charges_e": {"Na": 0.88, "Tl": 1.15, "Br": -0.58}, "charges_of_unlike_sites_e": {"Br1": -0.64, "Br2": -0.53, "Br3": -0.6}, "mean_basin_volumes_Å3": {"Na": 10.0, "Tl": 20.0, "Br": 41.4}}, "structure": {"cell": {"a": 5.824, "b": 13.673, "c": 13.403}, "sites": [["Na", "8f", 0, 0.1647, 0.0709], ["Tl", "4c", 0, 0.8088, 0.25], ["Br", "4c", 0, 0.2862, 0.25], ["Br", "8f", 0, 0.0525, 0.6103], ["Br", "8f", 0, 0.3266, 0.5979]], "relaxed_in": "r²SCAN+rVV10", "starting_structure": "a calculated one from the Alexandria database"}, "ground_state": {"method": "r²SCAN+rVV10", "program": "our DFT code", "energy_above_hull_meV_per_atom": 58, "magnetic_order": "none"}, "notes_on_the_results": {"notes": ["The basins leave out 8% of the cell, where the density is under 0.001 electrons per bohr³.", "The remaining notes are on the crystal's structure and ground state.", "At its size, the gap in r²SCAN+rVV10 is typically 20 to 40% too narrow, by our tests, and can be under half the real one."]}, "run_times": {"this_property": ["Our DFT code, r²SCAN+rVV10 single point with Bader charges (16 atoms, 80 k-points): 18 s on 16 vCPUs (Intel Xeon)."]}}